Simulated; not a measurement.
{"formula": "Mn2InC", "space_group": "P6_3/mmc", "property": "plasma frequency and Fermi velocity", "method": {"name": "r²SCAN", "program": "The DFT code and BoltzTraP2 26.3.1", "known_error": "In our tests on 28 metals, its plasma frequencies missed the measured ones by 13% in the median and were mostly too high, most of all in the magnets Fe and FeSn, at 1.7 and 2.6 times the measured."}, "notes": ["BoltzTraP2 interpolated the bands from 4898 irreducible k-points. The sums over the Fermi surface are at 300 K, without spin–orbit coupling. The plasma frequency is Drude's, unscreened. All electrons are taken to have one mean free path λ, which isn't calculated. Correlations that make electrons heavier are left out.", "These are the figures of the magnetic order that is given, and can change much with that order.", "The remaining notes are on the crystal's structure and ground state.", "r²SCAN can give a metal moments that are too large, or that the real one lacks, and can choose the wrong order."], "values": {"plasma_frequency_eV": 2.67, "rms_fermi_velocity_1e5_m_per_s": 3.62, "resistivity_times_mean_free_path_1e-16_ohm_m2": 28.6, "lowest_plasma_frequency_eV": 2.06, "highest_plasma_frequency_eV": 2.93, "resistivity_times_mean_free_path_along_best_axis_1e-16_ohm_m2": 23.9, "resistivity_times_mean_free_path_along_worst_axis_1e-16_ohm_m2": 46.8}, "structure": {"cell": {"a": 3.017, "c": 13.061}, "sites": [["Mn", "4f", "1/3", "2/3", 0.5756], ["In", "2c", "1/3", "2/3", 0.25], ["C", "2a", 0, 0, 0]], "relaxed_in": "r²SCAN", "starting_structure": "a calculated one from the Open Quantum Materials Database"}, "ground_state": {"method": "r²SCAN", "program": "dft", "energy_above_hull_meV_per_atom": 35, "magnetic_order": "antiferromagnetic"}, "notes_on_the_results": {"notes": ["The plasma frequency is 2.93 eV in the ab plane and 2.06 along c, with a root mean square of 2.67. On their own k-mesh, these sums have 0.27 states per eV and atom at the Fermi level.", "The resistivity times λ is 23.9 × 10⁻¹⁶ Ω m² in the ab plane and 46.8 along c, with a harmonic mean of 28.6."]}, "run_times": {"this_property": ["r²SCAN single point with band energies, 14 runs (8 atoms, 1,024 k-points, spin-polarised): from 11 s (bands at 100 k-points) to 25 s (bands at 979 k-points) on 16 vCPUs (AMD EPYC), summing to 4.5 min.", "BoltzTraP2, band interpolation and Boltzmann transport, 4 runs (8 atoms, 8 bands): from 7 s (589 irreducible k-points) to 19 s (1,672 irreducible k-points) on 4 vCPUs (AMD EPYC), summing to 44 s.", "BoltzTraP2, band interpolation and Boltzmann transport (8 atoms, 8 bands, 4,898 irreducible k-points): 87 s on 32 vCPUs (AMD EPYC).", "Together these used 2.0 vCPU-hours."]}}